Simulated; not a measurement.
{"formula": "MgBeS2", "space_group": "I-42d", "property": "point defect", "of": {"defect": "Fe on Mg's site"}, "method": {"name": "HSE06 supercell at one k-point, with the atoms held where r²SCAN left them after a search in PBEsol, and corrected for its size", "program": "VASP 6.6.1, with our DFT code for the band gap and the permittivities, and pydefect 0.10.1 for the correction", "known_error": "Twelve levels of V to Ni in five semiconductors, none an oxide or halide, lay 0.2 eV too near the valence band on average and up to 0.75."}, "notes": ["Charges from +4 to −2 were calculated, in a supercell of 48 atoms whose images lie 9.9 Å apart. There, at one mean-value k-point, away from Γ, VASP relaxed 33 defect structures with PBEsol, and then, with r²SCAN, the best at each charge that the defect held. A relaxation stops, often at its first step in the second functional, once it is predicted to gain under 4 meV more in the first or 8 meV in the second, and that gain is counted. One that runs out of steps may have up to 50 meV left. The size correction (after Kumagai and Oba) uses a static permittivity of 7.1 to 7.4 by axis.", "Where Fe has a partly filled d or f shell, its levels are less sure, since its structures and spins come from semilocal functionals, and a hybrid too can misplace such a shell.", "An electron that might trap itself beside it wasn't sought. Only the nearest neighbours are listed, so longer bonds may be left out.", "The remaining notes are on the crystal's structure and ground state.", "The gap in r²SCAN is typically 20 to 30% too narrow, by our tests."], "caution": "Some of these results are doubtful; see the notes after them.", "values": {"host_band_gap_eV": 4.18, "stable_charges": [1, 0, -1], "transition_levels": [{"charges": "+1/0", "above_valence_band_eV": 0.87, "below_conduction_band_eV": 3.31}, {"charges": "0/-1", "above_valence_band_eV": 3.74, "below_conduction_band_eV": 0.44}]}, "structure": {"cell": {"a": 5.361, "c": 10.105}, "sites": [["Mg", "4a", 0, 0, 0], ["Be", "4b", 0, 0, 0.5], ["S", "8d", 0.2986, 0.25, 0.125]], "relaxed_in": "r²SCAN", "starting_structure": "a calculated one from the Alexandria database"}, "ground_state": {"method": "r²SCAN", "program": "our DFT code", "energy_above_hull_meV_per_atom": 63, "magnetic_order": "none"}, "notes_on_the_results": {"notes": ["VASP then ran HSE06 on six of the defect's structures and on the perfect cell, with the atoms held. Those are the states that were stable in r²SCAN or might become so, with any other spin that lay lowest in PBEsol but that neither of the two could hold, and the hybrid hasn't tested any other charge. The valence-band top is the perfect cell's highest level, moved by r²SCAN's step from its k-point to the true top, and the gap of 4.2 eV is HSE06's by our DFT code.", "As the Fermi level rises through the gap, the defect's charge goes from +1 to 0, then −1. (+1/0) lies 0.87 eV above the valence-band top and 3.31 eV below the conduction-band bottom. (0/−1) lies 3.74 eV above the valence-band top and 0.44 eV below the conduction-band bottom.", "Counting from the valence-band top, the study from r²SCAN's energies, in the same gap, has (+1/0) at 1.39 eV; (0/−1) at 3.52 eV.", "At a charge of 0, with four unpaired electrons and 96% of the atoms' spin on one Fe, it has 4 S at 2.38 Å, where Mg had 4 S at 2.44 Å. At a charge of −1, with three unpaired electrons and 99% of the atoms' spin on one Fe, it has 4 S at 2.38 Å, where Mg had 4 S at 2.44 Å. At a charge of +1, with five unpaired electrons and 87% of the atoms' spin on one Fe, it has 4 S at 2.33 Å, where Mg had 4 S at 2.44 Å.", "In HSE06 some of the charge is in a band at a charge of +4 and +3, so those are left out.", "HSE06 often makes so wide a gap too narrow, by a few tenths of an eV or, in the widest, by over 2 eV, so levels may lie further from one edge or both than is given, and one just inside the true gap may be missed."]}, "run_times": {"this_property": ["Our DFT code, r²SCAN single point (8 atoms, 75 k-points): 3 s on 4 vCPUs (Intel Xeon 6975P-C).", "Our DFT code, HSE06 single point (8 atoms, 32 k-points): 5 s on 16 vCPUs (AMD EPYC).", "Our DFT code, r²SCAN single point with band energies (8 atoms, 147 k-points, bands at 4 k-points): 3 s on 4 vCPUs (Intel Xeon 6975P-C).", "Our DFT code, r²SCAN DFPT Γ-point phonons, permittivity and Born charges with their ground state (8 atoms, 75 k-points, further k-points of its own for the field's response): 24 s on 4 vCPUs (AMD EPYC).", "pydefect, finite-size charge corrections, 42 runs: 1 to 3 s each on 4 vCPUs (AMD EPYC), summing to 90 s.", "Its runs, timed or not, include those on the perfect crystal, and the semilocal search for the defect's structures."]}}